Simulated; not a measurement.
{"formula": "Y3Al5O12", "space_group": "Ia-3d", "property": "the electronic permittivity and Born charges in a chosen functional, on the same structure", "method": {"name": "the electrons' response, starting from the crystal as relaxed in r²SCAN", "program": "our DFT code", "settings": {"functional": "hse06"}, "run_in": "HSE06", "as_run": ["Our DFT code calculated the response to a field by perturbation theory in HSE06, on the structure from r²SCAN."], "by_quantity": ["birefringence: HSE06, on the structure from r²SCAN, of the electrons alone, at long wavelengths; in size", "electronic permittivity: HSE06, on the structure from r²SCAN", "refractive index: HSE06, on the structure from r²SCAN, of the electrons alone, at long wavelengths"], "in_general": "Perturbation theory in the chosen functional, with no U, gives the electrons' response to a uniform field, with local fields and exchange and correlation. The structure and magnetic order stay the ground state's, so a difference between functionals is the electrons' alone. Against about 20 crystals' measurements, the mean permittivity in PBEsol was typically 10% high, in r²SCAN 4% high and in HSE06 2% off, more at narrow gaps. Our DFT code, or in a repeat VASP, gives the permittivity and the Born charges, and our own scripts impose the crystal's symmetry and the charges' sum rule, and take square roots for the indices."}, "notes": ["Our DFT code calculated the response to a field by perturbation theory in HSE06, on the structure from r²SCAN."], "structure": {"cell": {"a": 12.01}, "sites": [["Y", "24c", 0.125, 0, 0.25], ["Al", "16a", 0, 0, 0], ["Al", "24d", 0.375, 0, 0.25], ["O", "96h", 0.0307, 0.0504, 0.6489]], "relaxed_in": "r²SCAN", "starting_structure": "a measured one from the Crystallography Open Database"}, "values": {"electronic_permittivity_in_HSE06": 3.3, "refractive_index_in_HSE06": 1.816, "birefringence_in_HSE06": 0}, "notes_on_the_results": {"notes": ["Electronic permittivity ε∞, with the ions held: 3.30. Well below the gap and above the vibrations, the mean gives a refractive index of 1.816.", "Born charges in e, as means over directions: Y +3.65, Al1 +3.03, Al2 +2.69 (principal values +2.52, +2.52 and +3.02), O −2.09 (principal values −2.27, −2.07 and −1.93)."]}, "run_times": {"this_calculation": ["Our DFT code, HSE06 single point (80 atoms, 2×2×2 k-mesh): 40 s on 16 vCPUs (Intel Xeon).", "Our DFT code, HSE06 DFPT permittivity and Born charges with their ground state (80 atoms, 2×2×2 k-mesh): 8.4 min on 32 vCPUs (Intel Xeon).", "Together these used 4.7 vCPU-hours."]}}